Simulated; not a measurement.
{"material": "amorphous SiO₂/largely crystalline HfO₂ with an oxide layer of In", "family": "dipole layers between amorphous silica and largely crystalline hafnia", "design": {"dopant": "In", "codopant": null, "share": 50}, "added_cations_1e14_per_cm2": {"In": 7.26}, "method": "Learned potentials made this structure. NEP89 quenched the two films, and PET-MAD relaxed them, and then, with every mass set to 25 u, melted the middle of the stack at 5000 K, held it at 3200 K for 4.5 ps, cooled it to 1400 K in 9 ps and then to 100 K, and relaxed it. r²SCAN at 500 eV (PAW, Γ point, dipole correction) then relaxed it for up to 12 steps, towards 0.12 eV/Å. Atoms tagged 0 stayed where the potentials put them, and those tagged 2 moved as one body. The undoped stacks' and crystalline oxides' values were calculated beforehand in the DFT code, with the same PAW files. A threshold shift is the vacuum step of a blank, which is the same stack with a layer of HfO₂, less this stack's.", "check_against_measurements": "This method missed its check: for six elements, differences between mean shifts were 0.32 V off, where 0.25 was allowed and predicting no change gives 0.44. That supports a large change's direction, and not its size. The other quantities are unchecked. No measured shift was compared for In.", "limits": "There is no silicon channel, gate metal or fixed charge, and the layer was put at the interface by hand. The potentials have no explicit long-range electrostatics. PET-MAD's energies favour large dipoles more than r²SCAN's do, so it probably exaggerates differences between layers. The slab's free faces can set its gap. The melt's height is fixed by an assumed volume for each oxide, which the added thickness mostly repeats.", "note": "This is one small glass. Its step scatters from glass to glass by 0.6 to 1.2 V, depending on the layer, so only the mean of many is a prediction. A state's shares are as the DFT code divides it among the atoms, and another division would give other shares.", "zero_of_the_shifts": "The blank only adds HfO₂ to HfO₂, which should shift nothing, yet its vacuum step lies 0.26 ± 0.05 V from that of the stack with no layer, for an unknown cause. So the zero of these shifts is unsure by about that much, and those from the blank were mostly more negative than the measured ones. This layer's mean shift is negative from the blank and positive from the stack with no layer, so the calculation doesn't show which way it moves a threshold.", "threshold_shift_of_all_cells_V": {"mean": -0.026, "standard_error": 0.066, "cells": 124, "mean_from_the_stack_with_no_layer": 0.25}, "r2SCAN": {"vacuum_step_hafnia_less_silica_eV": -1.79, "slab_gap_eV": 3.037, "highest_filled_state_shares": {"O": 0.95, "Si": 0.0, "Hf": 0.01, "In": 0.03}, "lowest_empty_state_shares": {"O": 0.57, "Si": 0.02, "Hf": 0.04, "In": 0.37}, "threshold_shift_V": 0.814, "largest_force_left_eV_per_angstrom": 0.103, "dopants": {"In": {"effective_coordination_number": 4.53, "oxygen_bond_angstrom": 2.111, "share_of_its_oxygens_on_Si": 0.38, "share_of_its_oxygens_on_Hf": 0.62}}, "Si_O_Si_bridges": 42, "oxygens_on_one_Si": 12, "O_O_bonds": 0}, "structure_from_the_learned_potentials": {"cell_angstrom": [10.5, 10.5, 29.0], "elements": "O O O O O O Si O Si Si Si O O O O O Si Si Si O O O O O O Si Si Si O O O Si O O O O Si O O O O Si O O O O Si Si O O Si Si O O Si O O O O O Si Si Si Si O O O Si O O O Si O O Hf O O Hf O Hf O O O Hf O Hf O O O O Hf O Hf Hf Hf Hf O O O O O O Hf O O O Hf O Hf O O O O Hf O O Hf Hf O O O Hf O O Hf O Hf O O O Hf Hf O O O Hf Hf O O O O Hf O O O In O O O In In O O In In In In In O O O O O O", "tags": "10111001101101000101001001100010000101111001000010001111001111100101010121112212222122111221211121121122211112112222121221122112211122122111222111111111111111111111", "positions_angstrom": [[7.99, 2.218, 10.243], [5.072, 6.774, 6.452], [3.893, 6.369, 10.792], [6.948, 3.079, 12.926], [9.608, 10.194, 12.085], [7.881, 7.636, 6.115], [1.552, 8.604, 6.458], [5.909, 9.174, 10.638], [3.067, 5.479, 9.728], [4.148, 9.952, 6.29], [8.554, 9.987, 13.314], [1.581, 6.21, 9.65], [2.979, 3.093, 6.36], [4.156, 3.891, 12.91], [3.766, 5.393, 8.182], [9.77, 1.144, 8.547], [4.413, 2.364, 6.591], [5.779, 10.328, 11.787], [8.202, 1.289, 8.951], [2.988, 3.94, 10.393], [1.189, 4.68, 7.942], [5.832, 3.13, 6.283], [1.772, 9.851, 12.118], [2.469, 7.542, 7.322], [9.342, 5.638, 5.394], [0.361, 9.41, 11.408], [2.994, 0.391, 11.811], [9.357, 4.074, 5.841], [6.7, 7.83, 8.307], [0.802, 9.751, 7.321], [0.051, 7.8, 11.477], [0.252, 5.694, 8.802], [4.373, 0.968, 5.743], [9.897, 6.681, 7.802], [2.63, 5.498, 5.859], [8.922, 5.886, 12.402], [3.447, 0.871, 8.744], [7.81, 10.18, 9.285], [0.546, 9.827, 9.874], [6.354, 4.135, 10.696], [10.433, 6.551, 14.891], [7.42, 2.819, 6.563], [1.883, 1.278, 8.561], [1.744, 4.615, 12.539], [0.444, 3.66, 5.753], [4.423, 2.023, 8.18], [1.805, 4.212, 6.485], [0.62, 0.262, 8.561], [7.005, 10.13, 12.828], [3.784, 10.035, 7.883], [9.432, 7.019, 6.262], [6.34, 7.835, 6.729], [4.328, 10.287, 12.574], [9.687, 5.573, 10.024], [7.133, 8.736, 9.632], [10.245, 1.743, 16.309], [8.34, 2.939, 5.155], [7.462, 1.465, 7.496], [9.32, 8.348, 16.379], [3.52, 0.405, 10.278], [2.86, 3.505, 11.984], [9.336, 6.783, 11.077], [9.01, 7.448, 15.096], [3.541, 6.37, 6.908], [8.438, 3.956, 7.239], [8.093, 7.697, 10.511], [2.795, 9.296, 5.585], [6.762, 2.693, 11.277], [5.598, 9.187, 6.165], [8.777, 0.613, 14.439], [0.24, 7.899, 5.718], [9.22, 2.05, 15.057], [7.721, 3.121, 21.827], [3.53, 4.89, 20.091], [1.901, 6.426, 16.079], [7.71, 6.511, 15.212], [7.721, 10.122, 21.828], [3.882, 1.367, 22.324], [0.953, 4.952, 20.03], [1.217, 6.616, 23.419], [7.765, 1.369, 23.784], [10.249, 6.618, 22.025], [10.248, 3.118, 22.027], [7.579, 2.935, 19.734], [2.512, 4.867, 23.795], [1.218, 3.116, 23.42], [3.907, 10.228, 18.164], [3.631, 8.282, 20.12], [0.907, 3.259, 18.133], [7.764, 4.868, 23.782], [6.472, 3.115, 23.414], [6.586, 1.053, 19.278], [9.135, 4.867, 22.312], [2.274, 3.198, 19.72], [2.179, 6.606, 19.65], [7.904, 10.045, 19.731], [0.071, 1.366, 23.84], [5.404, 1.776, 16.317], [10.014, 2.924, 13.972], [5.325, 1.366, 23.845], [5.658, 6.543, 13.194], [8.72, 6.329, 18.155], [1.218, 10.115, 23.42], [0.07, 4.868, 23.841], [2.471, 6.62, 21.838], [1.662, 8.455, 16.361], [10.003, 4.885, 18.597], [8.596, 4.834, 20.192], [6.043, 3.055, 14.982], [10.247, 10.116, 22.028], [3.412, 3.028, 17.936], [3.704, 1.47, 20.119], [4.996, 10.116, 22.032], [6.471, 6.615, 23.413], [2.512, 1.37, 23.796], [5.324, 8.365, 23.845], [4.916, 1.594, 18.257], [9.135, 1.367, 22.312], [1.488, 4.52, 15.585], [2.47, 3.121, 21.837], [7.722, 6.62, 21.827], [7.606, 6.799, 19.643], [5.411, 4.711, 15.903], [2.512, 8.369, 23.794], [3.884, 8.366, 22.322], [8.93, 8.313, 20.231], [0.159, 8.691, 17.759], [5.324, 4.866, 23.845], [7.764, 8.368, 23.782], [6.609, 8.657, 19.263], [2.382, 10.215, 19.659], [10.26, 1.462, 18.428], [0.07, 8.365, 23.842], [4.996, 3.116, 22.032], [9.229, 10.192, 18.256], [6.472, 10.115, 23.414], [9.135, 8.366, 22.312], [1.157, 1.424, 19.959], [8.962, 1.398, 20.202], [5.889, 3.389, 18.849], [4.996, 6.615, 22.03], [3.882, 4.866, 22.324], [2.47, 10.122, 21.838], [4.884, 8.462, 16.294], [8.796, 8.493, 13.852], [3.219, 9.827, 16.097], [8.895, 3.129, 18.278], [0.754, 6.495, 17.939], [2.522, 1.914, 12.15], [5.649, 6.806, 15.244], [3.656, 6.015, 12.778], [1.208, 8.465, 19.578], [3.251, 6.415, 17.781], [6.908, 5.277, 12.281], [4.834, 8.141, 18.367], [0.078, 4.82, 13.733], [4.68, 4.828, 17.994], [1.782, 2.592, 16.175], [5.835, 1.365, 11.228], [3.313, 6.684, 14.704], [5.886, 6.311, 18.73], [7.874, 2.84, 15.548], [1.237, 10.496, 17.931], [2.796, 1.099, 15.312]]}, "structure_after_r2SCAN": {"cell_angstrom": [10.5, 10.5, 29.0], "elements": "O O O O O O Si O Si Si Si O O O O O Si Si Si O O O O O O Si Si Si O O O Si O O O O Si O O O O Si O O O O Si Si O O Si Si O O Si O O O O O Si Si Si Si O O O Si O O O Si O O Hf O O Hf O Hf O O O Hf O Hf O O O O Hf O Hf Hf Hf Hf O O O O O O Hf O O O Hf O Hf O O O O Hf O O Hf Hf O O O Hf O O Hf O Hf O O O Hf Hf O O O Hf Hf O O O O Hf O O O In O O O In In O O In In In In In O O O O O O", "tags": "10111001101101000101001001100010000101111001000010001111001111100101010121112212222122111221211121121122211112112222121221122112211122122111222111111111111111111111", "positions_angstrom": [[7.985, 2.269, 10.189], [5.072, 6.774, 6.452], [3.938, 6.402, 10.693], [6.843, 3.249, 12.64], [9.621, 10.322, 11.933], [7.881, 7.636, 6.115], [1.552, 8.604, 6.458], [5.82, 9.234, 10.547], [3.075, 5.483, 9.693], [4.148, 9.952, 6.29], [8.502, 10.148, 13.106], [1.579, 6.198, 9.659], [2.979, 3.093, 6.36], [4.146, 3.887, 12.923], [3.766, 5.393, 8.182], [9.77, 1.144, 8.547], [4.413, 2.364, 6.591], [5.704, 10.466, 11.62], [8.202, 1.289, 8.951], [3.042, 3.954, 10.362], [1.189, 4.68, 7.942], [5.832, 3.13, 6.283], [1.76, 9.872, 12.133], [2.469, 7.542, 7.322], [9.342, 5.638, 5.394], [0.366, 9.452, 11.377], [2.954, 0.436, 11.796], [9.357, 4.074, 5.841], [6.7, 7.83, 8.307], [0.802, 9.751, 7.321], [0.02, 7.851, 11.453], [0.252, 5.694, 8.802], [4.373, 0.968, 5.743], [9.897, 6.681, 7.802], [2.63, 5.498, 5.859], [8.817, 5.953, 12.308], [3.447, 0.871, 8.744], [7.802, 10.194, 9.29], [0.602, 9.799, 9.841], [6.273, 4.202, 10.37], [10.352, 6.764, 14.588], [7.42, 2.819, 6.563], [1.883, 1.278, 8.561], [1.77, 4.673, 12.454], [0.444, 3.66, 5.753], [4.423, 2.023, 8.18], [1.805, 4.212, 6.485], [0.62, 0.262, 8.561], [6.986, 10.369, 12.588], [3.784, 10.035, 7.883], [9.432, 7.019, 6.262], [6.34, 7.835, 6.729], [4.328, 10.412, 12.546], [9.674, 5.617, 10.012], [7.084, 8.772, 9.608], [10.135, 2.065, 15.965], [8.34, 2.939, 5.155], [7.462, 1.465, 7.496], [9.222, 8.587, 16.041], [3.488, 0.376, 10.269], [2.862, 3.531, 11.943], [9.303, 6.854, 11.032], [8.916, 7.612, 14.815], [3.541, 6.37, 6.908], [8.438, 3.956, 7.239], [8.028, 7.73, 10.491], [2.795, 9.296, 5.585], [6.671, 2.795, 11.052], [5.598, 9.187, 6.165], [8.735, 0.737, 14.251], [0.24, 7.899, 5.718], [9.074, 2.257, 14.721], [7.574, 3.405, 21.406], [3.404, 5.165, 19.681], [1.76, 6.695, 15.745], [7.652, 6.651, 14.992], [7.573, 10.406, 21.407], [3.735, 1.651, 21.903], [0.824, 5.237, 19.641], [1.07, 6.9, 22.998], [7.618, 1.653, 23.363], [10.102, 6.902, 21.604], [10.101, 3.402, 21.606], [7.442, 3.212, 19.312], [2.365, 5.151, 23.374], [1.07, 3.4, 22.999], [3.788, 10.488, 17.74], [3.507, 8.579, 19.721], [0.779, 3.542, 17.767], [7.617, 5.152, 23.362], [6.325, 3.399, 22.993], [6.485, 1.327, 18.813], [8.987, 5.151, 21.891], [2.14, 3.475, 19.321], [2.028, 6.898, 19.261], [7.783, 10.317, 19.299], [-0.076, 1.65, 23.419], [5.208, 1.997, 15.893], [9.854, 3.064, 13.573], [5.178, 1.65, 23.424], [5.607, 6.607, 12.96], [8.576, 6.559, 17.728], [1.071, 10.399, 22.999], [-0.077, 5.152, 23.42], [2.324, 6.904, 21.417], [1.579, 8.737, 15.976], [9.877, 5.154, 18.198], [8.474, 5.114, 19.781], [5.846, 3.308, 14.593], [10.1, 10.4, 21.608], [3.27, 3.274, 17.522], [3.584, 1.743, 19.701], [4.848, 10.4, 21.611], [6.324, 6.899, 22.992], [2.365, 1.654, 23.376], [5.177, 8.649, 23.424], [4.793, 1.847, 17.842], [8.988, 1.651, 21.891], [1.341, 4.751, 15.299], [2.322, 3.405, 21.416], [7.575, 6.904, 21.406], [7.49, 7.066, 19.212], [5.289, 4.949, 15.592], [2.365, 8.653, 23.373], [3.737, 8.65, 21.902], [8.807, 8.587, 19.803], [0.074, 9.018, 17.362], [5.177, 5.15, 23.424], [7.617, 8.652, 23.361], [6.512, 8.933, 18.791], [2.267, 10.515, 19.244], [10.132, 1.755, 18.049], [-0.077, 8.649, 23.421], [4.848, 3.4, 21.611], [9.123, 10.484, 17.846], [6.324, 10.399, 22.993], [8.988, 8.65, 21.891], [1.029, 1.71, 19.585], [8.824, 1.682, 19.79], [5.731, 3.645, 18.473], [4.849, 6.899, 21.61], [3.735, 5.15, 21.903], [2.322, 10.406, 21.417], [4.84, 8.721, 15.904], [8.636, 8.615, 13.557], [3.2, 10.057, 15.634], [8.753, 3.415, 17.87], [0.617, 6.799, 17.577], [2.474, 1.96, 12.064], [5.628, 7.013, 14.979], [3.592, 6.083, 12.655], [1.091, 8.775, 19.179], [3.121, 6.703, 17.431], [6.802, 5.421, 11.908], [4.702, 8.419, 17.976], [-0.025, 4.952, 13.502], [4.536, 5.094, 17.63], [1.706, 2.806, 15.827], [5.716, 1.478, 10.991], [3.25, 6.917, 14.466], [5.754, 6.589, 18.341], [7.7, 3.011, 15.169], [1.135, 10.825, 17.532], [2.594, 1.285, 14.87]]}, "run_times": ["melt and quench of 2 cells with the learned potential PET-MAD, 64 runs (164 atoms): 2,241 to 4,167 s each on 4 vCPUs (AMD EPYC, Intel Xeon).", "r²SCAN relaxation, 127 runs (164 atoms): 98 to 1,196 s each on 16 vCPUs (AMD EPYC, Intel Xeon).", "HSE06 single point, 4 runs (164 atoms): 420 to 508 s each on 16 vCPUs (AMD EPYC)."]}